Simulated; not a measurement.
{"formula": "K2SrCaF6", "space_group": "P2_1/c", "property": "band gap", "method": {"name": "HSE06, without phonons or spin–orbit coupling, but for the values that name the coupling", "program": "dft"}, "notes": ["Coordinates of k are in the reciprocal axes of the conventional cell."], "values": {"band_gap_eV": 8.7, "gap_type": "indirect, but nearly direct", "valence_top_at": "zone-boundary point k = (0.5, 0, 0)", "conduction_bottom_at": "Γ", "least_direct_gap_eV": 8.72, "least_direct_gap_at": "Γ", "band_gap_with_spin_orbit_eV": 8.7}, "structure": {"cell": {"a": 6.228, "b": 6.412, "c": 10.812, "beta": 124.92}, "sites": [["K", "4e", 0.2662, 0.0507, 0.7499], ["Sr", "2a", 0, 0, 0], ["Ca", "2d", 0.5, 0, 0.5], ["F", "4e", 0.1547, 0.0434, 0.259], ["F", "4e", 0.2673, 0.6987, 0.0546], ["F", "4e", 0.3629, 0.2144, 0.058]], "relaxed_in": "r²SCAN", "starting_structure": "a calculated one from the Alexandria database"}, "ground_state": {"method": "r²SCAN", "program": "dft", "energy_above_hull_meV_per_atom": 35, "band_gap_eV": 7.38, "magnetic_order": "none"}, "notes_on_the_results": {"notes": ["Spin–orbit coupling doesn't change the gap in r²SCAN on this structure, and so is taken not to change HSE06's."], "on_the_method": {"known_error": "In our tests on 19 halides to which it gave over 6 eV, HSE06 was 2 eV narrower than the measured gap on average."}}, "run_times": {"this_property": ["HSE06 single point with band energies (20 atoms, 18 k-points, bands at 8 k-points): 21 s on 16 vCPUs (Intel Xeon).", "r²SCAN+SOC single point with band energies (20 atoms, 36 k-points, with a search for the band edges over many further k-points): 26 s on 16 vCPUs (Intel Xeon).", "Together these used 13 vCPU-minutes.", "Of these, the runs added for a study of the band edges with spin–orbit coupling (methods run: r²SCAN+SOC) used 6.9 vCPU-minutes.", "A calculation may also rest on runs that weren't added for it."]}}